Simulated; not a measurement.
{"formula": "Ca3Cu2Zn9", "space_group": "Immm", "property": "relaxed structure and formation energy", "method": {"name": "r²SCAN", "program": "dft", "known_error": "On alloys and other crystals with few anions or none in our tests, it missed measured formation enthalpies by 0.05 eV per atom and volumes by 1.5% on average. Its competing phases and elements may have used any of our builds. Put on one zero, their energies agreed within 0.13 meV per atom in nine of ten, but about one magnetic run in fifty ended in another state."}, "notes": ["A learned potential took the relaxation's first steps, and DFT finished it. No distortion of lower symmetry was looked for, except any that an order of spins or orbitals brings, so the crystal may be unstable against one.", "The hull is built from a list of measured and predicted phases of these elements, in the same method. Most of those were relaxed by a learned potential and then loosely by DFT, which in a few left the potential's cell as it was.", "In our tests the cohesive energies of 22 transition metals missed by 0.4 eV per atom on average, and a compound carries its elements' errors in proportion.", "The states at the Fermi level are averaged over about 0.1 eV.", "A label such as Ca1 counts that element's sites, in the structure's order.", "The formation energy is relative to fcc Ca, fcc Cu and hcp Zn.", "Our list of phases has no other structure of this formula, so none was compared."], "values": {"formation_energy_eV_per_atom": -0.241, "energy_above_hull_meV_per_atom": 27, "cohesive_energy_eV_per_atom": 2.19, "band_gap_eV": 0.0, "states_at_fermi_level_per_eV_per_atom": 0.37, "unenhanced_sommerfeld_coefficient_mJ_per_K2_per_mol_of_atoms": 0.88, "density_g_per_cm3": 5.62, "volume_Å3_per_atom": 17.65, "magnetic_order": "none", "dimensions_of_bonding": 3, "is_polar": false, "nearest_neighbours_Å": {"Zn–Zn": 2.5, "Cu–Zn": 2.52, "Ca–Zn": 2.99}, "neighbours": {"Ca1": "12 Zn (4 at 2.99 and 8 at 3.29 Å) and 4 Cu at 3.46 Å", "Ca2": "14 Zn at 3.07 to 3.47 Å and 2 Cu at 3.09 Å", "Cu": "8 Zn (2 at 2.52, 4 at 2.64 and 2 at 2.82 Å) and 4 Ca (2 at 3.09 and 2 at 3.46 Å)", "Zn1": "4 Zn at 2.50 Å, 4 Cu at 2.82 Å and 4 Ca at 3.28 Å", "Zn2": "5 Zn at 2.50 to 3.07 Å, 2 Cu at 2.64 Å and 4 Ca (1 at 2.99, 2 at 3.07 and 1 at 3.47 Å)", "Zn3": "1 Cu at 2.52 Å, 4 Zn (2 at 2.54, 1 at 2.67 and 1 at 2.77 Å) and 5 Ca (2 at 3.07, 1 at 3.23 and 2 at 3.29 Å)"}, "shortest_distances_of_other_pairs_Å": {"Cu–Cu": 3.67, "Ca–Ca": 3.86}, "lowest_mixture_of_other_formulas": [{"formula": "CaCu2Zn3", "space_group": "P6/mmm", "share_of_atoms": 0.429, "formation_energy_eV_per_atom": -0.239, "structure_is_from": "Alexandria"}, {"formula": "CaZn2", "space_group": "Imma", "share_of_atoms": 0.286, "formation_energy_eV_per_atom": -0.318, "structure_is_from": "the Materials Project"}, {"formula": "CaZn5", "space_group": "P6/mmm", "share_of_atoms": 0.286, "formation_energy_eV_per_atom": -0.263, "structure_is_from": "the Materials Project"}], "energy_above_that_mixture_meV_per_atom": 27}, "structure": {"cell": {"a": 4.288, "b": 9.095, "c": 12.673}, "sites": [["Ca", "2a", 0, 0, 0], ["Ca", "4i", 0, 0, 0.3043], ["Cu", "4h", 0, 0.2019, 0.5], ["Zn", "2d", 0.5, 0, 0.5], ["Zn", "8l", 0, 0.2828, 0.121], ["Zn", "8l", 0, 0.3533, 0.3334]], "relaxed_in": "r²SCAN", "before_relaxation": {"source": "a calculated one from the Alexandria database", "space_group": "Immm", "cell": {"a": 4.32, "b": 9.293, "c": 12.851}, "sites": [["Ca", "2a", 0, 0, 0], ["Ca", "4i", 0, 0, 0.3056], ["Cu", "4h", 0, 0.2039, 0.5], ["Zn", "2d", 0.5, 0, 0.5], ["Zn", "8l", 0, 0.2818, 0.1215], ["Zn", "8l", 0, 0.3551, 0.3321]]}}, "notes_on_the_results": {"notes": ["The relaxed crystal is itself among the listed phases, one from Alexandria.", "No lower state came from starting with parallel spins."]}, "run_times": {"relaxation_and_ground_state": ["The learned potential PET-MAD, first guess at the structure, which DFT may not use (14 atoms): 12 s on 4 vCPUs (AMD EPYC).", "r²SCAN single point, 4 runs (14 atoms): from 14 s (135 k-points, light settings) to 23 s (135 k-points, spin-polarised, light settings) on 4 vCPUs (AMD EPYC), summing to 79 s.", "r²SCAN single point (14 atoms, 400 k-points): 7 s on 16 vCPUs (AMD EPYC).", "r²SCAN relaxation, 2 runs (14 atoms): 19 s (400 k-points, 5 steps) and 26 s (160 k-points, 6 steps) on 16 vCPUs.", "r²SCAN single point with band energies (14 atoms, 189 k-points, bands at 166 k-points): 22 s on 16 vCPUs (AMD EPYC).", "Together these used 26 vCPU-minutes."]}}